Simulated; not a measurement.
{"formula": "Na4LiCe3O8", "space_group": "R-3m", "property": "plasma frequency and Fermi velocity", "method": {"name": "r²SCAN+U (U = 1 eV on Ce)", "program": "The DFT code and BoltzTraP2 26.3.1", "known_error": "In our tests on 28 metals, its plasma frequencies missed the measured ones by 13% in the median and were mostly too high, most of all in the magnets Fe and FeSn, at 1.7 and 2.6 times the measured."}, "notes": ["BoltzTraP2 interpolated the bands from 670 irreducible k-points. The sums over the Fermi surface are at 300 K, without spin–orbit coupling. The plasma frequency is Drude's, unscreened. All electrons are taken to have one mean free path λ, which isn't calculated. Correlations that make electrons heavier are left out.", "These figures depend on the U, and this method can leave a real Mott insulator metallic.", "These are the figures of the magnetic order that is given, and can change much with that order.", "Where Ce's 4f states lie at the Fermi level, their correlation can make the real velocity and plasma frequency far lower.", "The remaining notes are on the crystal's structure and ground state.", "r²SCAN+U can choose the wrong magnetic order, or give one to a crystal that really has none."], "caution": "Some of these results are doubtful; see the notes after them.", "structure": {"cell": {"a": 6.933, "c": 16.442}, "sites": [["Na", "3a", 0, 0, 0], ["Na", "9e", 0.5, 0, 0], ["Li", "3b", 0, 0, 0.5], ["Ce", "9d", 0.5, 0, 0.5], ["O", "6c", 0, 0, 0.2417], ["O", "18h", 0.1578, 0.8422, 0.0951]], "relaxed_in": "r²SCAN+U (U = 1 eV on Ce)", "starting_structure": "a calculated one from the Alexandria database"}, "values": {"plasma_frequency_eV": 0.3, "rms_fermi_velocity_1e5_m_per_s": 0.34, "resistivity_times_mean_free_path_1e-16_ohm_m2": 189, "lowest_plasma_frequency_eV": 0.05, "highest_plasma_frequency_eV": 0.37, "resistivity_times_mean_free_path_along_best_axis_1e-16_ohm_m2": 127, "resistivity_times_mean_free_path_along_worst_axis_1e-16_ohm_m2": null, "spin_polarisation_of_current_percent": 100}, "ground_state": {"method": "r²SCAN+U", "program": "dft", "energy_above_hull_meV_per_atom": 67, "magnetic_order": "ferromagnetic", "kind_of_order_is_decided_in_this_method": false}, "notes_on_the_results": {"notes": ["The plasma frequency is 0.37 eV in the ab plane and 0.05 along c, with a root mean square of 0.30.", "The resistivity times λ is 127 × 10⁻¹⁶ Ω m² in the ab plane and 6700 along c, with a harmonic mean of 189. A product of over 999 isn't given as a value, since it is only rough, and the k-mesh's noise can make it far too low.", "The mean plasma frequency is 0.30 eV for the majority spin and 0.00 eV for the minority spin, which add in squares. In these sums the two spins have 0.44 and 0.00 states per eV and atom. With one relaxation time, the current's spin polarisation is 100%, in favour of the majority spin.", "A plasma frequency under 0.2 eV may be mostly the k-mesh's noise.", "The remaining notes are on the crystal's structure and ground state.", "One compound that might be among its lowest competing phases, Ce₁₆O₂₇ (from the Materials Project, space group P1, with 86 atoms in its primitive cell), went uncalculated, so the energy above the hull may be too low.", "The magnetic order is undecided, since the lowest states are too close to rank with confidence.", "The ground state's Fermi level lies about 0.1 eV above a gap of about 2.3 eV, with 1 electron between them for every 16 atoms, and about 0.1 eV below a gap of about 0.7 eV, with 2 holes between them for every 16 atoms.", "The crystal comes out as a metal with its U, which suits insulators: a U favours moments, and an order of charges or orbitals that would open a gap can be missed."]}, "run_times": {"this_property": ["r²SCAN+U single point with band energies, 7 runs (16 atoms, 1,024 k-points, spin-polarised): from 65 s (bands at 320 k-points) to 3.1 min (bands at 670 k-points) on 16 vCPUs, summing to 16 min.", "BoltzTraP2, band interpolation and Boltzmann transport, 4 runs (16 atoms, 3 bands): from 2 s (111 irreducible k-points) to 5 s (670 irreducible k-points) on 4 vCPUs (AMD EPYC), summing to 13 s.", "Together these used 4.2 vCPU-hours."]}}